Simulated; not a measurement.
{"formula": "YAgW2O8", "space_group": "P2/c", "property": "effective masses", "method": {"name": "r²SCAN without spin–orbit coupling or phonons, as the bare bands' conductivity masses, averaged over each edge's carriers at 300 K", "program": "The DFT code and BoltzTraP2 26.3.1", "known_error": "In our tests against HSE06 with spin–orbit coupling, r²SCAN's mean masses were 8% off for the electrons of 12 semiconductors and 13% off for the holes of nine, which were mostly too light."}, "notes": ["A carrier's mass is the harmonic mean over directions.", "The distance to the next band is the least at one k-point, among the states within 0.1 eV of the edge.", "Spin–orbit coupling on its heavy atoms can change the masses markedly.", "Coordinates of k are in the reciprocal axes of the conventional cell.", "The remaining notes are on the crystal's structure and ground state.", "r²SCAN puts Cu's and Ag's filled d levels too high, so such a compound's gap is typically 0.8 to 1.5 eV too narrow, and can close."], "values": {"electron_mass_mₑ": 2.5, "electron_masses_by_direction_mₑ": {"along b": 1.8, "at 3° from c": 2.4, "at 3° from the normal to the bc plane": 4.9}, "electron_density_of_states_mass_mₑ": 3.6, "effective_density_of_conduction_states_at_300_K_per_cm3": 1.7e+20, "conduction_bottom_at": "zone-boundary point k = (0, 0.5, 0)", "distance_to_the_next_conduction_band_eV": 0.05, "hole_mass_mₑ": 2.9, "hole_masses_by_direction_mₑ": {"at 8° from c": 1.6, "at 8° from the normal to the bc plane": 3.2, "along b": 11}, "hole_density_of_states_mass_mₑ": 3.4, "effective_density_of_valence_states_at_300_K_per_cm3": 1.6e+20, "valence_top_at": "zone-boundary point k = (0.5, 0.5, 0)", "distance_to_the_next_valence_band_eV": 0.12}, "structure": {"cell": {"a": 5.175, "b": 5.803, "c": 11.096, "beta": 113.39}, "sites": [["Ag", "2e", 0, 0.2076, 0.25], ["Y", "2f", 0.5, 0.7809, 0.25], ["W", "4g", 0.2597, 0.3188, 0.0094], ["O", "4g", 0.1349, 0.3917, 0.5932], ["O", "4g", 0.2492, 0.1105, 0.1241], ["O", "4g", 0.2879, 0.1309, 0.8873], ["O", "4g", 0.3814, 0.432, 0.3862]], "relaxed_in": "r²SCAN", "starting_structure": "a calculated one from the Materials Project"}, "ground_state": {"method": "r²SCAN", "program": "dft", "energy_above_hull_meV_per_atom": 24, "magnetic_order": "none"}, "notes_on_the_results": {"notes": ["The remaining notes are on the crystal's structure and ground state.", "The crystal lies 24 meV per atom above another structure of this formula, one from the Materials Project in space group C2/m."]}, "run_times": {"this_property": ["r²SCAN single point with band energies, 5 runs (24 atoms, 36 k-points): from 12 s (bands at 288 k-points) to 36 s (bands at 320 k-points) on 16 vCPUs (AMD EPYC), summing to 1.8 min.", "r²SCAN single point with band energies (24 atoms, 36 k-points, bands at 1 k-point): 14 s on 4 vCPUs (AMD EPYC).", "BoltzTraP2, band interpolation and Boltzmann transport (24 atoms, 7 bands, 558 irreducible k-points): 7 s on 4 vCPUs (AMD EPYC).", "Together these used 29 vCPU-minutes."]}}